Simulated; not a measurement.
{"formula": "YAsSe4", "space_group": "P-1", "property": "spin–orbit splittings at the band edges", "method": {"name": "r²SCAN with spin–orbit coupling", "program": "dft", "known_error": "In our tests on 11 semiconductors with no atom heavier than tellurium, r²SCAN's split-off energies were typically 5% under the measured ones (in Carrier and Wei, arXiv:cond-mat/0403409), while its gaps are usually too narrow, and its spin splittings have had only one test against measurement (Sakano et al., arXiv:1205.3005)."}, "notes": ["The bands, and so the gap, were made self-consistent with spin–orbit coupling, with no atom moved.", "The crystal has an inversion, which with time reversal keeps every level twofold, so no band's spins are split.", "Coordinates of k are in the reciprocal axes of the conventional cell."], "caution": "The crystal's structure or ground state is in some doubt; see the notes after the results.", "structure": {"cell": {"a": 6.843, "b": 6.978, "c": 7.058, "alpha": 83.64, "beta": 88.18, "gamma": 80.56}, "sites": [["Y", "2i", 0.2062, 0.1982, 0.0683], ["As", "2i", 0.3092, 0.7707, 0.7927], ["Se", "2i", 0.0672, 0.0501, 0.7336], ["Se", "2i", 0.1104, 0.5332, 0.7601], ["Se", "2i", 0.412, 0.2591, 0.3959], ["Se", "2i", 0.4028, 0.772, 0.1101]], "relaxed_in": "r²SCAN+rVV10", "starting_structure": "a calculated one from the Alexandria database"}, "values": {"r²SCAN_gap_without_the_coupling_eV": 0.82, "r²SCAN_gap_with_the_coupling_eV": 0.81, "valence_top_at": "near k = (−0.31, 0.01, 0.05)", "conduction_bottom_at": "near k = (0.04, 0.01, 0.22)", "valence_spin_splitting_meV": 0, "valence_spin_splitting_coefficient_α_eV_Å": 0, "conduction_spin_splitting_meV": 0, "conduction_spin_splitting_coefficient_α_eV_Å": 0}, "ground_state": {"method": "r²SCAN+rVV10", "program": "dft", "energy_above_hull_meV_per_atom": 97, "magnetic_order": "none"}, "notes_on_the_results": {"notes": ["Without the coupling, neither edge is a threefold level that lies clear of the other bands, so no split-off energy is given.", "The remaining notes are on the crystal's structure and ground state.", "At its size, the gap in r²SCAN+rVV10 is typically 20 to 40% too narrow, by our tests, and can be under half the real one."]}, "run_times": {"this_property": ["r²SCAN single point (12 atoms, 36 k-points): 15 s on 4 vCPUs (AMD EPYC).", "r²SCAN single point (12 atoms, 140 k-points): 15 s on 16 vCPUs (AMD EPYC).", "r²SCAN single point with band energies, 3 runs (12 atoms, 90 k-points): from 13 s (bands at 44 k-points) to 21 s (bands at 216 k-points) on 16 vCPUs (AMD EPYC), summing to 47 s.", "r²SCAN+SOC single point with band energies (12 atoms, 48 k-points, with a search for the band edges over many further k-points): 26 s on 16 vCPUs (AMD EPYC).", "Together these used 24 vCPU-minutes."]}}